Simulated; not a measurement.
{"formula": "Na2AgSb", "space_group": "Cmcm", "property": "infrared spectrum", "method": {"name": "r²SCAN+rVV10, from the harmonic vibrations at Γ and the Born charges, with the response to a field in r²SCAN", "program": "dft", "known_error": "In our tests of r²SCAN on 200 measured infrared and Raman lines of 41 crystals, half of the frequencies were within 1.6% and nine in ten within 7%, soft ones worst, but no intensity was compared with a measurement."}, "notes": ["By symmetry, the optical modes are 3Ag + 3B1g + B2g + 2B3g, seen in Raman spectra alone; 3B1u + 4B2u + 3B3u, seen in infrared spectra alone; and 2Au, seen in neither.", "Only a few kinds of bond are examined in naming a mode's motion, so it may also stretch others.", "The lines are at their harmonic, transverse frequencies. Stability away from Γ wasn't calculated. Intensities are areas, averaged over directions and for a mole of the formula as it's written. A relative one has the largest as 100, and is null where symmetry forbids the line. Brackets give the direction of the field that is absorbed. Only the main shares of the kinetic energy are given.", "The values leave out spin–orbit coupling.", "The remaining notes are on the crystal's structure and ground state.", "Without spin–orbit coupling, a narrow gap in r²SCAN+rVV10 of a compound of Sb, Te, Hg or Tl can be too wide as well as too narrow."], "caution": "The crystal's structure or ground state is in some doubt; see the notes after the results.", "values": {"infrared_active_lines": 10, "strongest_line_cm-1": 165, "its_intensity_km_per_mol": 127, "total_intensity_km_per_mol": 548, "highest_polar_longitudinal_frequency_cm-1": 218, "lines": [{"frequency_cm-1": 50, "symmetry": "B1u (∥ c)", "relative_intensity": 0, "raman_active": false, "kinetic_energy": "Ag 77%, Sb 18%"}, {"frequency_cm-1": 54, "symmetry": "Au", "relative_intensity": null, "raman_active": false, "kinetic_energy": "Ag 100%"}, {"frequency_cm-1": 62, "symmetry": "B3u (∥ a)", "relative_intensity": 0, "raman_active": false, "kinetic_energy": "Ag 58%, Sb 33%"}, {"frequency_cm-1": 74, "symmetry": "B1g", "relative_intensity": null, "raman_active": true, "kinetic_energy": "Sb 88%"}, {"frequency_cm-1": 92, "symmetry": "B1g", "relative_intensity": null, "raman_active": true, "kinetic_energy": "Na 99%"}, {"frequency_cm-1": 97, "symmetry": "B3g", "relative_intensity": null, "raman_active": true, "kinetic_energy": "Sb 92%"}, {"frequency_cm-1": 101, "symmetry": "B2u (∥ b)", "relative_intensity": 65, "raman_active": false, "kinetic_energy": "Na 73%, Ag 25%"}, {"frequency_cm-1": 106, "symmetry": "B1u (∥ c)", "relative_intensity": 78, "raman_active": false, "kinetic_energy": "Na 76%, Ag 15%"}, {"frequency_cm-1": 112, "symmetry": "Ag", "relative_intensity": null, "raman_active": true, "kinetic_energy": "Na 90%"}, {"frequency_cm-1": 114, "symmetry": "B2u (∥ b)", "relative_intensity": 47, "raman_active": false, "kinetic_energy": "Ag 61%, Sb 25%"}, {"frequency_cm-1": 117, "symmetry": "Au", "relative_intensity": null, "raman_active": false, "kinetic_energy": "Na 100%"}, {"frequency_cm-1": 118, "symmetry": "B3u (∥ a)", "relative_intensity": 24, "raman_active": false, "kinetic_energy": "Na 95%"}, {"frequency_cm-1": 133, "symmetry": "B2g", "relative_intensity": null, "raman_active": true, "kinetic_energy": "Na 100%"}, {"frequency_cm-1": 138, "symmetry": "Ag", "relative_intensity": null, "raman_active": true, "kinetic_energy": "Sb 78%, Na 22%", "motion": "stretches Ag–Sb"}, {"frequency_cm-1": 161, "symmetry": "B1u (∥ c)", "relative_intensity": 75, "raman_active": false, "kinetic_energy": "Ag 68%, Sb 28%", "motion": "stretches Ag–Sb"}, {"frequency_cm-1": 162, "symmetry": "B1g", "relative_intensity": null, "raman_active": true, "kinetic_energy": "Na 89%"}, {"frequency_cm-1": 163, "symmetry": "B3g", "relative_intensity": null, "raman_active": true, "kinetic_energy": "Na 92%"}, {"frequency_cm-1": 165, "symmetry": "B3u (∥ a)", "relative_intensity": 100, "raman_active": false, "kinetic_energy": "Na 79%, Sb 21%"}, {"frequency_cm-1": 174, "symmetry": "B2u (∥ b)", "relative_intensity": 0, "raman_active": false, "kinetic_energy": "Na 81%, Ag 18%"}, {"frequency_cm-1": 195, "symmetry": "Ag", "relative_intensity": null, "raman_active": true, "kinetic_energy": "Na 88%"}, {"frequency_cm-1": 211, "symmetry": "B2u (∥ b)", "relative_intensity": 41, "raman_active": false, "kinetic_energy": "Ag 56%, Sb 29%, Na 15%", "motion": "stretches Ag–Sb"}]}, "structure": {"cell": {"a": 9.162, "b": 7.866, "c": 5.701}, "sites": [["Na", "8g", 0.1776, 0.3509, 0.25], ["Ag", "4a", 0, 0, 0], ["Sb", "4c", 0, 0.7084, 0.25]], "relaxed_in": "r²SCAN+rVV10", "starting_structure": "a measured one from the Crystallography Open Database"}, "ground_state": {"method": "r²SCAN+rVV10", "program": "dft", "energy_above_hull_meV_per_atom": 0, "magnetic_order": "none"}, "notes_on_the_results": {"notes": ["The Born charges, as means over directions and each element's atoms, are 1.15 for Na, 0.42 for Ag and −2.72 for Sb. A line's dipole needn't follow from the mean Born charges, since their principal values run from −0.38 to 1.58 for Ag and from −3.12 to −2.03 for Sb.", "The remaining notes are on the crystal's structure and ground state.", "Learned potentials relaxed some other structures of this formula and put them higher, and DFT didn't calculate them, so one may still be lower."]}, "run_times": {"this_property": ["r²SCAN+rVV10 finite-difference Γ-point phonons with their ground state (8 atoms, 120 k-points): 48 s on 16 vCPUs (AMD EPYC).", "r²SCAN DFPT permittivity and Born charges with their ground state (8 atoms, 120 k-points, 9×9×9 k-mesh for the density and further k-points of its own for the field's response): 2.1 min on 16 vCPUs (AMD EPYC).", "Together these used 47 vCPU-minutes."]}}